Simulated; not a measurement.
{"formula": "Mg3TeO6", "space_group": "P2_1/c", "property": "Bader charges", "method": {"name": "r²SCAN, with Bader's analysis of the density", "program": "our DFT code", "known_error": "In our tests on over 100 crystals, our DFT code's and VASP's mean charges of an element differed by 0.01 e in the median, and by about 0.3 e at most, in perchlorates, where our DFT code's match a calculation with all the electrons."}, "notes": ["A Bader charge is not an oxidation state: in a salt it's usually smaller, and in an alloy it also counts how the atoms share the space.", "Our own script averages the atoms' charges, and gives any maximum of the density on a bond between two like atoms of a non-metal or metalloid to those atoms.", "The values leave out spin–orbit coupling.", "The remaining notes are on the crystal's structure and ground state.", "The gap in r²SCAN is typically 20 to 30% too narrow, by our tests."], "caution": "The crystal's structure or ground state is in some doubt; see the notes after the results.", "values": {"mean_charges_e": {"Mg": 1.77, "Te": 3.46, "O": -1.46}, "mean_basin_volumes_Å3": {"Mg": 4.9, "Te": 8.2, "O": 13.5}}, "structure": {"cell": {"a": 5.126, "b": 5.285, "c": 9.14, "beta": 123.32}, "sites": [["Mg", "2a", 0, 0, 0], ["Mg", "4e", 0.2193, 0.0486, 0.7295], ["Te", "2d", 0.5, 0, 0.5], ["O", "4e", 0.1376, 0.1789, 0.4511], ["O", "4e", 0.2374, 0.7037, 0.4102], ["O", "4e", 0.4008, 0.0849, 0.2689]], "relaxed_in": "r²SCAN", "starting_structure": "a calculated one from the Open Quantum Materials Database"}, "ground_state": {"method": "r²SCAN", "program": "our DFT code", "energy_above_hull_meV_per_atom": 49, "magnetic_order": "none"}, "notes_on_the_results": {"notes": ["The remaining notes are on the crystal's structure and ground state.", "The crystal lies 49 meV per atom above another structure of this formula, one from the Materials Project in space group R-3."]}, "run_times": {"this_property": ["Our DFT code, r²SCAN single point with Bader charges (20 atoms, 200 k-points): 10 s on 16 vCPUs (AMD EPYC)."]}}